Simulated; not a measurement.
{"formula": "KLiThTe3", "space_group": "Cmcm", "property": "Bader charges", "method": {"name": "r²SCAN+rVV10, with Bader's analysis of the density", "program": "our DFT code", "known_error": "In our tests on over 100 crystals, our DFT code's and VASP's mean charges of an element differed by 0.01 e in the median, and by about 0.3 e at most, in perchlorates, where our DFT code's match a calculation with all the electrons."}, "notes": ["Sites are numbered by element in the order of the structure's list, and are given only where an element's atoms differ by 0.05 e or more.", "A Bader charge is not an oxidation state: in a salt it's usually smaller, and in an alloy it also counts how the atoms share the space.", "Our own script averages the atoms' charges, and gives any maximum of the density on a bond between two like atoms of a non-metal or metalloid to those atoms.", "The values leave out spin–orbit coupling.", "The remaining notes are on the crystal's structure and ground state.", "The gap in r²SCAN+rVV10 is typically 20 to 30% too narrow, by our tests.", "With spin–orbit coupling a gap in r²SCAN+rVV10 is usually too narrow, so it needn't be nearer the real one than the gap without."], "structure": {"cell": {"a": 4.563, "b": 15.062, "c": 11.871}, "sites": [["K", "4c", 0, 0.2527, 0.25], ["Li", "4c", 0, 0.5338, 0.25], ["Th", "4a", 0, 0, 0], ["Te", "4c", 0, 0.9312, 0.25], ["Te", "8f", 0, 0.3647, 0.5579]], "relaxed_in": "r²SCAN+rVV10", "starting_structure": "a calculated one from the Open Quantum Materials Database"}, "values": {"mean_charges_e": {"K": 0.82, "Li": 0.87, "Th": 2.05, "Te": -1.25}, "charges_of_unlike_sites_e": {"Te1": -1.31, "Te2": -1.22}, "mean_basin_volumes_Å3": {"K": 23.0, "Li": 3.8, "Th": 24.0, "Te": 51.0}}, "ground_state": {"method": "r²SCAN+rVV10", "program": "our DFT code", "energy_above_hull_meV_per_atom": 0, "magnetic_order": "none"}, "run_times": {"this_property": ["Our DFT code, r²SCAN+rVV10 single point with Bader charges (12 atoms, 96 k-points): 59 s on 4 vCPUs (Intel Xeon)."]}}